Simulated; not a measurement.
{"formula": "MgIn2O4", "space_group": "P4_122", "property": "surface energy and band edges", "of": {"face": "(1 0 0)", "termination": "half a plane of O, with half a plane of In at 0.16 Å, half a plane of O at 0.31 Å and MgIn3O4 at 1.77 Å beneath it as cut"}, "method": {"name": "r²SCAN on a slab, with HSE06 for the band edges that are marked so", "program": "dft", "known_error": "In our tests on ten faces, ionisation energies were on average 0.4 eV off in HSE06 and 0.8 in r²SCAN, and up to 1.1 and 1.7 too low (MgO), and seven faces' affinities 0.3 and 0.4 eV off on average, and up to 0.9 and 1.2; the surface energy is untested."}, "notes": ["The band edges are the crystal's own, and leave out the face's states in the gap.", "The cut isn't flat, but goes round some atoms.", "The cut breaks 14.3 In–O (2.09 to 2.19 Å) and 3.6 Mg–O (2.14 Å) bonds per nm², for the two new faces together.", "The slab is bare and stoichiometric. A learned potential (PET-OMat) chose its cut and starting positions, from which r²SCAN relaxed it, with its middle held. A reconstruction may have been missed.", "The remaining notes are on the crystal's structure and ground state.", "The gap of an oxide of Zn, Cd, In or tetravalent Sn in r²SCAN is often half the real one."], "values": {"surface_energy_J_per_m2": 1.72, "ionisation_energy_eV": 7.04, "electron_affinity_eV": 4.95, "ionisation_energy_hse06_eV": 7.73, "electron_affinity_hse06_eV": 4.68, "gap_at_face_eV": 1.13, "filled_surface_states_above_valence_top_eV": 0.96, "tensile_surface_stress_averaged_over_directions_N_per_m": -0.5, "outer_atoms_move_out_from_slab_middle_A": {"O": 0.01}}, "structure": {"cell": {"a": 6.278, "c": 8.883}, "sites": [["Mg", "4a", 0, 0.2371, 0], ["In", "4b", 0.5, 0.2374, 0], ["In", "4c", 0.2485, 0.2485, 0.375], ["O", "8d", 0.0137, 0.2434, 0.7644], ["O", "8d", 0.2447, 0.4752, 0.9946]], "relaxed_in": "r²SCAN", "starting_structure": "a calculated one from the Open Quantum Materials Database", "slab": {"atoms": 84, "thickness_A": 18.8, "surface_cell": {"a": 6.28, "b": 8.88, "gamma": 90.0}}}, "ground_state": {"method": "r²SCAN", "program": "dft", "energy_above_hull_meV_per_atom": 27, "magnetic_order": "none"}, "run_times": {"this_property": ["The learned potential PET-OMat, first guess at the structure, which DFT may not use (28 atoms): 8 s on 4 vCPUs (Intel Xeon).", "The learned potential PET-OMat, screening and relaxations of candidate slabs, 4 runs: from 3.4 min (at most 200 atoms, 1 face) to 9.5 min (at most 128 atoms, 11 faces) on 16 vCPUs (AMD EPYC), summing to 25 min.", "r²SCAN relaxation in a fixed cell, 8 runs (cell with vacuum): from 22 s (56 atoms, 6 k-points, 5 steps) to 1.9 min (168 atoms, 4 k-points, 5 steps) on 16 vCPUs (AMD EPYC), summing to 9.5 min.", "r²SCAN single point, 12 runs: from 15 s (28 atoms, 54 k-points) to 2.2 min (168 atoms, 6 k-points, cell with vacuum) on 16 vCPUs (AMD EPYC), summing to 11 min.", "r²SCAN single point, 3 runs: from 18 s (28 atoms, 48 k-points) to 39 s (56 atoms, 4 k-points, cell with vacuum) on 4 vCPUs (AMD EPYC), summing to 86 s.", "r²SCAN single point with band energies, 4 runs (cell with vacuum): from 80 s (84 atoms, 12 k-points, bands at 16 k-points) to 5.1 min (168 atoms, 9 k-points, bands at 16 k-points) on 16 vCPUs (AMD EPYC), summing to 16 min.", "r²SCAN single point with band energies (28 atoms, 32 k-points, bands at 1 k-point): 17 s on 4 vCPUs (AMD EPYC).", "HSE06 single point (28 atoms, 32 k-points): 32 s on 16 vCPUs (AMD EPYC).", "HSE06 single point, 4 runs (cell with vacuum): from 58 s (56 atoms, 4 k-points) to 3.6 min (112 atoms, 4 k-points) on 16 vCPUs (AMD EPYC), summing to 8.6 min.", "Together these used 19 vCPU-hours.", "These runs were for 4 cuts of its faces together."]}}